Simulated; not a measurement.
{"property": "XPS core-level shifts at a defect", "host": "monoclinic ZrO₂", "formula": "ZrO2", "space_group": "P2_1/c", "defect": "Ti on a site of Zr next to an interstitial O", "symbol": "Ti_Zr–O_i(-2)", "charge": -2, "series": ["Core-level shifts of Ti in monoclinic ZrO₂", "Core-level shifts of the host's atoms around a guest on a site of Zr next to an interstitial O in monoclinic ZrO₂"], "method": "Every value is calculated by DFT, and not measured, in the plane-wave PAW program VASP 6.6.1. The cell has 144 sites, on a lattice from r²SCAN in our DFT code, with one mean-value k-point, a cutoff of 410 eV and the PAW files O, Ti_sv and Zr_sv. The start is the lowest state of this charge in an earlier search of many sites, shapes and spins, in r²SCAN and HSE06. Its relaxation is in the meta-GGA r²SCAN, as a closed shell. That state's bonds, charges and core levels are used to choose at most three atoms, within 5.5 Å of the defect. On that structure, r²SCAN, the screened hybrid HSE06 and the GGA PBEsol give each one's binding energy as the difference of two total energies (ΔSCF), without and with a whole core hole. Its electron leaves the cell, the valence electrons relax, and the atoms and the other core electrons are held. The hole has no spin, and there is no spin–orbit coupling. Such an energy holds a constant of the PAW file, so only its shift is given, from a reference in the same supercell. Our own code aligns each cell with the perfect one by its far atoms' core levels, and takes out the potential of a charged defect's images, as Kumagai and Oba's point charges (Phys. Rev. B 89, 195205) in the crystal's calculated static permittivity. Bader charges are from critic2, with the smooth valence density summed in the whole density's basins, so they can differ from all-electron ones. The warm-ups start from neutral atoms' density, which in a charged cell draws a harmless warning from VASP's mixer (BRMIX).", "definitions": "A positive shift is to a higher binding energy. It's that between two peaks of one sample, with one Fermi level, in the limit of few defects. A defect that moves the Fermi level also moves all the peaks together, which isn't counted. A charged defect's own potential is counted, with no screening by free carriers or by a nearby defect of the other sign. The initial-state part is from the Kohn–Sham core level in the ground state, and the screening part is the rest, which is negative where the electrons screen the hole better than at the reference. The final state is the one that an SCF with a closed shell reached, and there are no satellites, widths or intensities. Few atoms lie beside a dilute defect, so a shift doesn't show that its peak could be seen. A small v is a vacancy.", "lab_check": "This method missed its lab check, whose mark was a mean miss of 25%. On 36 shifts of a host's atom with one or two known bonds changed, r²SCAN's mean miss was 0.63 eV, or 56% of the measured shifts' mean size (59% in HSE06 and 52% in PBEsol). Of the 34 that were measured at 0.3 eV or more, it gave 33 the right sign and 1 almost no shift, but it gave the smaller shift of Si–H in silicon the wrong sign. All are lines of O, C, Si, Ge or As, so no metal's line was checked, and none was measured at a lone defect in a bulk crystal. They are of the same bond at a surface, at an interface or in a film, where its strain, screening and charge differ. Our shift was too large in 13 of the 14 where our defect was charged (mostly O–H), and too small in 15 of the 22 where it was neutral. On 6 shifts between two forms of a guest, mostly in heavily doped or implanted samples, r²SCAN's mean miss was 2.55 eV (89%), with every sign right. Most of that miss is from two shifts in SiO₂ between forms of opposite charge, which it made about 2.5 times too large.", "known_error": "In our tests in r²SCAN, a cell about twice as large moved 35 shifts at 16 charged defects by a mean 0.02 eV (1.5% of their mean size) and at most 0.08, and 12 shifts at 6 neutral ones by a mean 0.04 eV (6%) and at most 0.15, at a deep defect in silicon. A cutoff of 600 eV with harder PAW files for the light elements moved 20 shifts by a mean 0.01 eV (0.7%). Like atoms' core levels in the perfect cells differ by up to 0.04 eV, and mostly by under 0.01, so a shift of under 0.1 eV means little. Searching 61 defects again, with three times the random moves, found a lower state at 7 of their 183 stable charges (4%).", "lines": [{"line": "Ti 2p", "atom": "Ti2", "which": "the defect's own Ti", "neighbours_in_r²SCAN": "7 O at 1.86 to 2.62 Å", "Bader_charge_in_r²SCAN_e": 2.28, "against": "the line of Ti_Zr(0) in the same crystal", "shift_eV": {"r²SCAN": -0.56, "HSE06": -0.58, "PBEsol": -0.53}, "agreement_between_methods": "The three methods agree on the sign. They span 0.05 eV, or 9% of their mean size.", "parts_in_r²SCAN_eV": {"initial_state": -0.59, "screening": 0.03}, "alignment_and_images_included_in_r²SCAN_eV": -0.25, "reference_sites_in_r²SCAN": [{"neighbours": "7 O at 1.88 to 2.33 Å", "Bader_charge_e": 2.31}]}, {"line": "O 1s", "atom": "O1", "which": "part of the defect itself, on no site of O's own or sharing one", "neighbours_in_r²SCAN": "3 Zr at 2.07 to 2.20 Å and 5 O at 2.38 to 2.63 Å", "Bader_charge_in_r²SCAN_e": -1.27, "against": "the mean line of O's sites in the perfect crystal", "shift_eV": {"r²SCAN": -1.3, "HSE06": -1.36, "PBEsol": -1.23}, "agreement_between_methods": "The three methods agree on the sign. They span 0.13 eV, or 10% of their mean size.", "parts_in_r²SCAN_eV": {"initial_state": -1.13, "screening": -0.17}, "alignment_and_images_included_in_r²SCAN_eV": -0.3, "reference_sites_in_r²SCAN": [{"share": 0.5, "neighbours": "4 Zr at 2.15 to 2.27 Å", "Bader_charge_e": -1.36, "shift_from_the_mean_eV": 0.22}, {"share": 0.5, "neighbours": "3 Zr at 2.05 to 2.16 Å", "Bader_charge_e": -1.3, "shift_from_the_mean_eV": -0.22}]}, {"line": "Zr 3d", "atom": "Zr8", "which": "the Zr whose bonds the defect changes most, or one of several such, which is on or near a site of its own, 2.1 Å from the nearest part of the defect", "neighbours_in_r²SCAN": "8 O at 2.07 to 2.40 Å", "Bader_charge_in_r²SCAN_e": 2.63, "against": "the line of Zr in the perfect crystal", "shift_eV": {"r²SCAN": -0.58, "HSE06": -0.61, "PBEsol": -0.56}, "agreement_between_methods": "The three methods agree on the sign. They span 0.05 eV, or 9% of their mean size.", "parts_in_r²SCAN_eV": {"initial_state": -0.48, "screening": -0.1}, "alignment_and_images_included_in_r²SCAN_eV": -0.29, "reference_sites_in_r²SCAN": [{"neighbours": "7 O at 2.05 to 2.27 Å", "Bader_charge_e": 2.66}]}], "structure_in_r²SCAN": {"shape": "One O lies between the sites, with 3 Zr at 2.07 to 2.20 Å and 5 O at 2.38 to 2.63 Å. One Ti lies on a 7-fold site of Zr, with 7 O at 1.86 to 2.62 Å. Those two atoms are 3.35 Å apart. Of the host's other atoms, these have drawn together: Zr–O from 3.74 to 2.78 Å.", "largest_force_eV_per_Å": 0.03, "triplet_above_the_closed_shell_at_this_structure_and_k_point_eV": 3.35, "nearest_and_most_shifted_atoms": {"columns": "atom, x, y and z (Å from the defect's middle), Bader charge (e), and initial-state shift (eV; O 1s, Ti 2p and Zr 3d) from its own site in the perfect crystal, or for one of the defect's own atoms from its reference", "rows": ["O1 -0.109 0.042 -1.671 -1.27 -1.13", "Ti2 0.109 -0.042 1.672 +2.28 -0.59", "O3 -1.081 -1.108 2.614 -1.19 +0.01", "O4 -1.287 1.204 1.218 -1.24 -0.02", "O5 -0.811 -1.118 0.283 -1.23 -0.45", "O6 1.679 -0.836 0.642 -1.32 -0.28", "Zr7 -1.890 0.455 -0.698 +2.64 -0.21", "Zr8 0.552 -1.895 -1.118 +2.63 -0.48", "O9 1.323 -0.928 3.217 -1.33 -0.17", "O10 0.884 1.564 2.927 -1.34 -0.40", "Zr11 0.963 0.151 -3.589 +2.65 -0.39", "O12 0.080 -1.703 -3.313 -1.28 -0.56", "O13 -1.187 2.327 -1.291 -1.29 -0.51", "O14 1.810 1.699 -2.324 -1.34 -0.42", "O15 1.368 1.796 0.287 -1.32 -0.62", "O16 2.305 -0.929 -2.026 -1.36 -0.52", "O17 -3.386 1.650 -2.343 -1.35 -0.47", "O18 -3.712 1.690 0.333 -1.37 -0.50"]}, "references": {"Ti_Zr(0)": "One Ti lies on a 7-fold site of Zr, with 7 O at 1.88 to 2.33 Å."}, "primitive_cell_Å": ["5.1534 0.0000 -0.0098", "0.0000 5.2249 0.0000", "-0.8617 0.0000 5.2606"], "supercell_matrix": [[-1, -2, -1], [1, -2, 1], [-2, 1, 1]], "nearest_image_Å": 12.5}, "run_times": ["r²SCAN relaxation in VASP, with core levels and a triplet's single point, 2 runs (144 to 145 atoms): 872 to 1,095 s each on 16 vCPUs (AMD EPYC, Intel Xeon).", "r²SCAN relaxation of the perfect cell in VASP, with core levels and Bader charges (144 atoms): 405 s on 16 vCPUs (AMD EPYC).", "r²SCAN single point in VASP, and its Bader charges in critic2, 3 runs (144 to 145 atoms): 231 to 312 s each on 16 vCPUs (AMD EPYC, Intel Xeon).", "r²SCAN single points without a core hole and with each, in VASP, from a semilocal warm-up, 4 runs (144 to 145 atoms): 577 to 1,425 s each on 16 vCPUs (AMD EPYC, Intel Xeon).", "HSE06 single point without a core hole, in VASP, from a semilocal warm-up, 3 runs (144 to 145 atoms): 667 to 1,351 s each on 16 vCPUs (AMD EPYC, Intel Xeon).", "HSE06 single point with a core hole, in VASP, from a semilocal warm-up, 7 runs (144 to 145 atoms): 1,145 to 8,971 s each on 16 vCPUs (AMD EPYC, Intel Xeon).", "PBEsol single points without a core hole and with each, in VASP, from a semilocal warm-up, 4 runs (144 to 145 atoms): 239 to 744 s each on 16 vCPUs (AMD EPYC, Intel Xeon).", "PBEsol single point without a core hole, in VASP, from a semilocal warm-up (144 atoms): 140 s on 16 vCPUs (AMD EPYC)."]}